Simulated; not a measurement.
{"formula": "Na2Hg(CO3)2", "space_group": "R-3", "property": "effective masses", "method": {"name": "r²SCAN without spin–orbit coupling or phonons, as the bare bands' conductivity masses, averaged over each edge's carriers at 300 K", "program": "The DFT code and BoltzTraP2 26.3.1", "known_error": "We have no test on bands as narrow as its holes', whose masses depend strongly on the functional, and whose real carriers often hop as small polarons, while in our tests the electrons' masses of 12 semiconductors were 8% off HSE06's."}, "notes": ["A carrier's mass is the harmonic mean over directions.", "The distance to the next band is the least at one k-point, among the states within 0.1 eV of the edge.", "Spin–orbit coupling on its heavy atoms can change the masses markedly.", "Coordinates of k are in the reciprocal axes of the conventional cell.", "The remaining notes are on the crystal's structure and ground state.", "The gap in r²SCAN is typically 20 to 30% too narrow, by our tests."], "values": {"electron_mass_mₑ": 0.71, "electron_masses_by_direction_mₑ": {"in the ab plane": 0.59, "along c": 1.2}, "electron_density_of_states_mass_mₑ": 0.73, "effective_density_of_conduction_states_at_300_K_per_cm3": 1.6e+19, "conduction_bottom_at": "Γ", "distance_to_the_next_conduction_band_eV": 2.94, "hole_mass_mₑ": 4.1, "hole_masses_by_direction_mₑ": {"in the ab plane": 3.2, "along c": 8.7}, "hole_density_of_states_mass_mₑ": 9.9, "effective_density_of_valence_states_at_300_K_per_cm3": 7.9e+20, "valence_top_at": "zone-boundary point k = (0, 0.5, 1)", "distance_to_the_next_valence_band_eV": 0.08}, "structure": {"cell": {"a": 5.052, "c": 17.712}, "sites": [["Na", "6c", 0, 0, 0.1851], ["Hg", "3a", 0, 0, 0], ["C", "6c", 0, 0, 0.4177], ["O", "18f", 0.0284, 0.2682, 0.5809]], "relaxed_in": "r²SCAN", "starting_structure": "a calculated one, made by putting other elements into a structure from the Materials Project or the Crystallography Open Database and relaxing it with the learned potential PET-OMat"}, "ground_state": {"method": "r²SCAN", "program": "dft", "energy_above_hull_meV_per_atom": 15, "magnetic_order": "none"}, "notes_on_the_results": {"notes": ["The remaining notes are on the crystal's structure and ground state.", "The crystal lies 15 meV per atom above another structure of this formula, one built by analogy with a form of Na₂CuC₂O₆, in space group P2_1/c."]}, "run_times": {"this_property": ["r²SCAN single point with band energies, 2 runs (11 atoms, 81 k-points): 7 s (bands at 78 k-points) and 8 s (bands at 75 k-points) on 4 vCPUs (AMD EPYC).", "r²SCAN single point with band energies, 3 runs (11 atoms, 81 k-points): from 6 s to 9 s (both of those: bands at 320 k-points) on 16 vCPUs, summing to 24 s.", "BoltzTraP2, band interpolation and Boltzmann transport (11 atoms, 3 bands, 415 irreducible k-points): 12 s on 4 vCPUs (AMD EPYC).", "Together these used 8.2 vCPU-minutes."]}}